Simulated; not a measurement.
{"formula": "ScMgPt6", "space_group": "P4/mmm", "property": "Bader charges", "method": {"name": "r²SCAN, with Bader's analysis of the density", "program": "our DFT code", "known_error": "In our tests on over 100 crystals, our DFT code's and VASP's mean charges of an element differed by 0.01 e in the median, and by about 0.3 e at most, in perchlorates, where our DFT code's match a calculation with all the electrons."}, "notes": ["A Bader charge is not an oxidation state: in a salt it's usually smaller, and in an alloy it also counts how the atoms share the space.", "Our own script averages the atoms' charges, and gives any maximum of the density on a bond between two like atoms of a non-metal or metalloid to those atoms.", "Electrons between the atoms, as in an electride, count as an atom's unless the density has a maximum there.", "The values leave out spin–orbit coupling."], "values": {"mean_charges_e": {"Sc": 1.71, "Mg": 1.66, "Pt": -0.56}, "mean_basin_volumes_Å3": {"Sc": 9.0, "Mg": 5.0, "Pt": 18.3}}, "structure": {"cell": {"a": 3.958, "c": 7.884}, "sites": [["Sc", "1a", 0, 0, 0], ["Mg", "1b", 0, 0, 0.5], ["Pt", "1c", 0.5, 0.5, 0], ["Pt", "1d", 0.5, 0.5, 0.5], ["Pt", "4i", 0, 0.5, 0.2526]], "relaxed_in": "r²SCAN", "starting_structure": "a calculated one from the Alexandria database"}, "ground_state": {"method": "r²SCAN", "program": "our DFT code", "energy_above_hull_meV_per_atom": 0, "magnetic_order": "none"}, "run_times": {"this_property": ["Our DFT code, r²SCAN single point with Bader charges (8 atoms, 810 k-points): 24 s on 4 vCPUs (AMD EPYC)."]}}